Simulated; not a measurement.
{"film": "amorphous WO₃", "guest": "Ta", "method": "Plane-wave PAW DFT in our DFT code, at Γ, in fixed periodic cells with one added atom of the guest. Many starts were proposed by a learned potential, and r²SCAN found every structure here, with a cutoff of 330 eV, coarse grids and a held total spin. Energies are single points at those structures, with a free spin and the program's search for lower electronic states, in r²SCAN, r²SCAN+rVV10 and PBEsol at 570 eV, and in HSE06 and DD-PBE0 at 510 eV. (The cutoffs are smooth, and the program's warnings quote their upper ends, 10% higher.) Another method may prefer another site, spin or path than r²SCAN's. DD-PBE0 is PBE0 with 1/ε∞ of exact exchange, here 0.29. A full shell with a wide gap was tested for a magnetic state only in r²SCAN. There is no spin–orbit coupling, and no thermal or zero-point term. A cell's highest filled and lowest empty Kohn–Sham levels are given where they lie at the guest, shifted for its images, which can put them outside the gap.", "cells": "The film is modelled by 6 periodic cells, with no surface, which were chosen from 7 for a low energy and a wide gap. First the learned potential PET-MAD-S 1.6 quenched them from the melt at a median rate of about 70 K/ps, with springs to keep hot anions from pairing. r²SCAN, in an earlier build of our DFT code, then aged each by keeping whichever of over 100 local disturbances lowered it, and r²SCAN+rVV10 relaxed it to zero stress. The cells that are wide enough to use are open ones, with large voids and many terminal O. This record uses 2 of them.", "check_against_measurements": "We found no measured energy of solution or charge level to check these against. Ten ions' bonds in silica, two silicate glasses and As₂Se₃ were a mean of 3.7% from those in X-ray absorption, and mostly too long, which missed our mark of 3%. The measured ions have compensating charges nearby, which these lack, and six are in a glass of another composition.", "known_errors": "Cells scatter by a median 0.14 eV, and in 10 trials another seed's first search moved the stablest energy by a mean of 0.15 eV (each about 6% of a typical one), and at worst by 0.65 eV. In cells four times as large, 9 energies at charge +1 moved by a mean of 0.02 eV (about 1%), 16 at +2 by 0.10 eV (2%), and 10 at higher charges by 0.25 eV (5%), and at worst by 0.53 eV. About a tenth of charged sites have a potential that is centred away from the guest, and can be further off. VASP's r²SCAN, at the same structures, differed from 21 energies of solution by a mean of 0.04 eV (1.5%). A search twice as hard found a site over 0.1 eV lower for 16 of 81 charges, and ended that much higher for 3. Real films have rarer and deeper sites, and other defects, than a few small cells do, and their density may differ.", "film_alone": {"atoms_in_a_cell": {"O": 81, "W": 27}, "density_g_per_cm3": 5.0, "gap_at_Γ_eV": {"r²SCAN": 2.71, "r²SCAN+rVV10": 2.71, "PBEsol": 2.35, "HSE06": 3.7, "DD-PBE0": 4.81}}, "definitions": "An energy of solution is that of moving one atom from its own crystal (bcc Ta, relaxed in each semilocal method on a dense mesh), or from the vacuum, to the lowest site found in a cell. Any electrons go to or from the middle of that method's gap. A real contact sets another Fermi level, and each eV higher adds the charge × 1 eV, so a negative energy needn't mean that the metal dissolves. A charge is the whole cell's, and needn't be the guest's oxidation state. Its images are corrected by Kumagai and Oba's scheme. Charges from 0 to +5 were tried. A learned potential relaxed over 100 starts in a cell, in its voids and its bonds, and at each charge r²SCAN relaxed the lowest few and some others. In cell 2 r²SCAN also started from low sites found there for Nb. The guest replaces no atom, so a slow reaction with the film could end lower. A charge has values only if r²SCAN leaves no loose electron, hole or spin in the film in at least half of the cells, though the film's own bonds may take up or give a pair of electrons. A level under 0 or over the gap lies in a band. Two of the film's atoms count as bonded up to 0.33 Å over their covalent radii's sum, unless both are Si, Ge, B or P and they share two or more N, O or C neighbours. A bond is listed as broken or made only if their distance also changes by over 0.5 Å, and a metal's contacts with metals, Si or Ge aren't listed.", "stablest_charge_at_mid-gap": {"r²SCAN": "+5", "r²SCAN+rVV10": "+5", "PBEsol": "+5", "HSE06": "+5", "DD-PBE0": "+5"}, "its_mean_energy_of_solution_eV": {"from_its_crystal": {"r²SCAN": -10.43, "r²SCAN+rVV10": -10.02, "PBEsol": -9.4}, "from_the_free_atom": {"r²SCAN": -18.34, "r²SCAN+rVV10": -18.32, "PBEsol": -18.33, "HSE06": -19.41, "DD-PBE0": -19.69}}, "references'_moments_μB": {"the_free_atom": 3.0}, "methods_agree_on": {"the_sign_from_its_crystal": true, "the_sign_from_the_free_atom": true}, "by_charge": {"+5": {"mean_from_its_crystal_eV": {"r²SCAN": -10.43, "r²SCAN+rVV10": -10.02, "PBEsol": -9.4}, "mean_from_the_free_atom_eV": {"r²SCAN": -18.34, "r²SCAN+rVV10": -18.32, "PBEsol": -18.33, "HSE06": -19.41, "DD-PBE0": -19.69}, "r²SCAN_lowest_sites": {"cell 1": {"from_its_crystal_eV": -10.85, "charge_correction_in_that_eV": 0.9, "film's_bonds_changed": {"broken": {"W–O": 30}, "made": {"W–O": 26}}, "neighbours_Å": "O 1.79, O 1.90, O 1.94, O 1.98, O 2.21", "guest's_Bader_charge_e": 2.97, "cell's_moment_μB": 0, "atoms_within_3.6_Å_of_the_guest_xyz": "O 0.86 0.16 1.56; O 0.20 -1.88 -0.23; O 1.61 0.79 -0.74; O -1.78 0.69 0.53; O -0.90 -0.13 -2.01; W 2.90 0.88 0.64; O -0.20 -2.51 2.21; W 0.89 -3.35 0.69; O 2.05 2.62 1.30"}, "cell 2": {"from_its_crystal_eV": -10.0, "charge_correction_in_that_eV": 1.12, "film's_bonds_changed": {"broken": {"W–O": 10}, "made": {"W–O": 9}}, "neighbours_Å": "O 1.80, O 1.93, O 1.94, O 1.97, O 2.07, O 2.85", "guest's_Bader_charge_e": 3.03, "cell's_moment_μB": 0, "atoms_within_3.6_Å_of_the_guest_xyz": "O 1.74 0.06 0.45; O 0.14 -1.48 -1.22; O -0.06 0.97 -1.68; O -1.02 -1.30 1.07; O -0.39 1.92 0.65; O 0.62 0.40 2.76; W 2.68 0.61 2.14; O 1.99 2.36 1.69; W 0.57 3.40 1.00"}}}}, "charges_with_no_value": {"0": "In r²SCAN an electron lies in the film, away from the guest, in most or all of the cells.", "+1": "In r²SCAN an electron lies in the film, away from the guest, in most or all of the cells.", "+2": "In r²SCAN an electron lies in the film, away from the guest, in most or all of the cells.", "+3": "In r²SCAN an electron lies in the film, away from the guest, in most or all of the cells.", "+4": "In r²SCAN an electron lies in the film, away from the guest, in most or all of the cells."}, "doubts": ["Some of these results are doubtful; see the notes after them."], "notes_on_the_results": {"doubts": ["At charge +5 in cell 1, the film ends 0.63 eV lower in r²SCAN once the guest is taken out again, and that gain isn't counted.", "At charge +5 in cell 2, the film ends 0.78 eV lower in r²SCAN once the guest is taken out again, and that gain isn't counted."]}, "run_times": ["the guest's starting places, by geometry alone, 2 runs: 5 to 7 s each on 4 vCPUs (AMD EPYC 9755).", "relaxations with a learned potential, and not DFT, 24 runs (109 atoms): 5 to 27 s each on one shared H100.", "relaxations at each charge, in r²SCAN at the searches' cutoff, in our DFT code, 2 runs (109 atoms): 177 to 228 s each on one H100.", "relaxations at each charge, in r²SCAN at the searches' cutoff, in our DFT code, 3 runs (109 atoms): 1 to 107 s each on 4 vCPUs (AMD EPYC 9755).", "single points in r²SCAN, then r²SCAN+rVV10, then PBEsol, with the search for lower states, in our DFT code, 4 runs (108 to 109 atoms): 149 to 261 s each on 8 vCPUs (AMD EPYC, AMD EPYC 9755).", "single points in HSE06, then DD-PBE0, with the search for lower states, in our DFT code, 2 runs (108 atoms): 16 to 29 s each on one H200.", "relaxations of the film with the guest taken out, in r²SCAN at the searches' cutoff, in our DFT code, 4 runs (108 atoms): 207 to 1,137 s each on 4 vCPUs (AMD EPYC 9755).", "single points in r²SCAN, with the search for lower states, in our DFT code, 4 runs (108 atoms): 95 to 233 s each on 8 vCPUs (AMD EPYC 9755).", "single points in HSE06, then DD-PBE0, with the search for lower states, in our DFT code, 2 runs (109 atoms): 23 to 24 s each on one H100.", "the free atom in r²SCAN, in our DFT code (1 atoms): 185 s on 8 vCPUs (Intel Xeon).", "the free atom in r²SCAN+rVV10, in our DFT code (1 atoms): 312 s on 8 vCPUs (Intel Xeon).", "the free atom in PBEsol, in our DFT code (1 atoms): 91 s on 8 vCPUs (AMD EPYC).", "the free atom in HSE06, in our DFT code (1 atoms): 146 s on 8 vCPUs (AMD EPYC).", "the free atom in DD-PBE0, in our DFT code (1 atoms): 371 s on 8 vCPUs (Intel Xeon Platinum 8259CL).", "the guest's own crystal, relaxed in r²SCAN, in our DFT code (1 atoms): 25 s on 8 vCPUs (Intel Xeon).", "the guest's own crystal, relaxed in r²SCAN+rVV10, in our DFT code (1 atoms): 25 s on 8 vCPUs (Intel Xeon).", "the guest's own crystal, relaxed in PBEsol, in our DFT code (1 atoms): 19 s on 8 vCPUs (AMD EPYC)."]}